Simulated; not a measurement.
{"material": "amorphous SiO₂/largely crystalline HfO₂ with an oxide layer of 50% Ac and 50% Zr", "family": "dipole layers between amorphous silica and largely crystalline hafnia", "design": {"dopant": "Zr", "codopant": "Ac", "share": 50}, "added_cations_1e14_per_cm2": {"Ac": 3.63, "Zr": 3.63}, "method": "Learned potentials made this structure. NEP89 quenched the two films, and PET-MAD relaxed them, and then, with every mass set to 25 u, melted the middle of the stack at 5000 K, held it at 3200 K for 4.5 ps, cooled it to 1400 K in 9 ps and then to 100 K, and relaxed it. r²SCAN at 500 eV (PAW, Γ point, dipole correction) then relaxed it for up to 12 steps, towards 0.12 eV/Å. Atoms tagged 0 stayed where the potentials put them, and those tagged 2 moved as one body. The undoped stacks' and crystalline oxides' values were calculated beforehand in the DFT code, with the same PAW files. A threshold shift is the vacuum step of a blank, which is the same stack with a layer of HfO₂, less this stack's.", "check_against_measurements": "This method missed its check: for six elements, differences between mean shifts were 0.32 V off, where 0.25 was allowed and predicting no change gives 0.44. That supports a large change's direction, and not its size. The other quantities are unchecked. No measured shift was compared for Ac. No measured shift was compared for Zr.", "limits": "There is no silicon channel, gate metal or fixed charge, and the layer was put at the interface by hand. The potentials have no explicit long-range electrostatics. PET-MAD's energies favour large dipoles more than r²SCAN's do, so it probably exaggerates differences between layers. The slab's free faces can set its gap. The melt's height is fixed by an assumed volume for each oxide, which the added thickness mostly repeats.", "note": "This is one small glass. Its step scatters from glass to glass by 0.6 to 1.2 V, depending on the layer, so only the mean of many is a prediction. A state's shares are as the DFT code divides it among the atoms, and another division would give other shares.", "zero_of_the_shifts": "The blank only adds HfO₂ to HfO₂, which should shift nothing, yet its vacuum step lies 0.26 ± 0.05 V from that of the stack with no layer, for an unknown cause. So the zero of these shifts is unsure by about that much, and those from the blank were mostly more negative than the measured ones.", "threshold_shift_of_all_cells_V": {"mean": -0.488, "standard_error": 0.071, "cells": 126, "mean_from_the_stack_with_no_layer": -0.225}, "r2SCAN": {"vacuum_step_hafnia_less_silica_eV": -0.915, "slab_gap_eV": 4.376, "highest_filled_state_shares": {"O": 0.95, "Si": 0.0, "Hf": 0.04, "Ac": 0.0, "Zr": 0.0}, "lowest_empty_state_shares": {"O": 0.44, "Si": 0.01, "Hf": 0.04, "Ac": 0.05, "Zr": 0.46}, "threshold_shift_V": -0.513, "largest_force_left_eV_per_angstrom": 0.102, "dopants": {"Ac": {"effective_coordination_number": 6.93, "oxygen_bond_angstrom": 2.578, "share_of_its_oxygens_on_Si": 0.32, "share_of_its_oxygens_on_Hf": 0.56}, "Zr": {"effective_coordination_number": 4.5, "oxygen_bond_angstrom": 2.038, "share_of_its_oxygens_on_Si": 0.47, "share_of_its_oxygens_on_Hf": 0.35}}, "Si_O_Si_bridges": 43, "oxygens_on_one_Si": 10, "O_O_bonds": 0}, "structure_from_the_learned_potentials": {"cell_angstrom": [10.5, 10.5, 30.0], "elements": "O Si Si Si O O O Si O O O Si Si O Si O Si Si Si O Si O O Si O O O Si Si O O O O O Si O O Si O O Si O O O O Si O O Si O O O O Si O Si O O O Si Si O O Si O O O O O O O O O O O O O O O Hf O O O Hf O O O Hf O O Hf O Hf O O O O Hf O O O Hf O O Hf O O Hf Hf Hf O O O Hf O Hf O O O O O Hf Hf Hf Hf O O O Hf Hf O O Hf O O O Hf Hf Hf O Hf O O O O O O Ac O O O Ac O O Zr O Zr O Ac Zr Zr O Ac O O O", "tags": "0011110000011011100100011010011000111010011111001101010011111000110111101221211111121212122121112112222112212112212122121212211112221222112122211111111111111111111111", "positions_angstrom": [[3.377, 3.662, 6.089], [4.443, 4.417, 7.073], [7.254, 6.7, 9.193], [0.828, 2.537, 13.969], [9.939, 9.144, 14.343], [10.371, 7.403, 12.383], [4.053, 10.207, 8.538], [3.452, 9.07, 7.535], [10.32, 10.194, 5.903], [0.429, 7.787, 7.186], [9.6, 4.135, 7.4], [3.396, 9.363, 12.701], [4.809, 0.026, 9.963], [0.727, 4.237, 5.445], [3.704, 3.673, 14.327], [4.571, 1.627, 10.005], [1.207, 7.71, 11.518], [1.226, 7.245, 8.534], [0.24, 4.218, 8.519], [3.486, 5.202, 13.714], [5.361, 7.169, 7.017], [0.87, 9.965, 8.358], [9.397, 2.346, 5.412], [7.865, 9.54, 10.259], [0.751, 1.257, 10.231], [4.699, 8.564, 6.631], [7.499, 1.809, 13.452], [9.644, 3.925, 5.814], [10.428, 0.563, 9.033], [1.887, 9.072, 12.114], [9.044, 10.435, 9.597], [4.219, 6.012, 6.95], [7.773, 5.666, 8.045], [6.551, 6.678, 6.025], [0.966, 2.734, 10.851], [5.037, 3.884, 10.995], [10.448, 3.708, 10.02], [0.819, 9.331, 6.857], [5.196, 3.075, 14.064], [2.749, 7.837, 8.372], [1.814, 3.294, 6.292], [8.83, 6.762, 14.613], [3.619, 3.892, 15.922], [3.504, 10.308, 13.999], [5.08, 6.238, 11.92], [3.653, 6.416, 12.607], [6.019, 4.172, 6.68], [0.948, 5.666, 8.63], [6.056, 5.023, 11.477], [7.047, 5.682, 10.422], [9.992, 1.498, 7.779], [8.078, 7.998, 9.723], [1.41, 1.772, 5.882], [4.021, 3.14, 9.992], [2.364, 9.515, 6.407], [7.235, 5.285, 6.535], [3.79, 7.857, 13.355], [2.521, 3.178, 10.662], [0.742, 7.806, 9.989], [6.868, 3.25, 13.794], [10.098, 7.556, 13.97], [4.112, 3.984, 8.598], [5.928, 7.349, 8.545], [10.37, 1.303, 6.198], [6.965, 4.379, 12.639], [8.039, 9.648, 11.866], [1.483, 3.366, 7.89], [6.386, 10.123, 9.858], [4.239, 9.842, 11.365], [7.487, 3.804, 15.174], [2.33, 6.502, 11.677], [8.346, 4.826, 5.419], [9.023, 10.244, 16.922], [3.415, 5.381, 22.771], [10.414, 0.13, 22.768], [8.678, 1.512, 20.79], [6.914, 7.908, 22.58], [5.154, 4.082, 20.566], [3.306, 6.908, 18.867], [3.454, 8.235, 20.44], [6.919, 6.925, 18.981], [1.612, 1.52, 20.921], [1.729, 9.324, 20.733], [10.415, 3.907, 24.156], [3.434, 9.683, 18.796], [8.663, 2.613, 24.528], [8.645, 4.07, 20.695], [1.664, 1.243, 23.05], [1.912, 8.851, 16.087], [5.164, 7.865, 24.536], [3.415, 3.905, 24.153], [0.074, 9.603, 18.854], [5.166, 1.242, 23.05], [10.403, 4.281, 18.888], [1.688, 6.816, 20.937], [10.394, 6.848, 19.073], [3.413, 2.654, 22.567], [8.732, 0.238, 18.966], [3.285, 1.762, 18.964], [1.668, 5.053, 24.587], [3.414, 0.127, 22.764], [8.664, 6.499, 23.068], [1.664, 2.613, 24.521], [5.192, 1.538, 20.812], [1.568, 5.623, 19.298], [8.665, 10.31, 24.584], [10.415, 5.383, 22.775], [6.917, 8.261, 20.473], [10.414, 9.162, 24.163], [1.715, 0.272, 19.284], [5.115, 6.833, 20.869], [5.165, 2.612, 24.522], [10.407, 2.658, 22.569], [8.677, 5.571, 19.243], [5.165, 5.052, 24.586], [10.431, 8.241, 20.486], [10.406, 7.91, 22.581], [8.662, 7.866, 24.542], [0.002, 1.635, 18.827], [6.913, 2.656, 22.568], [6.882, 9.613, 18.693], [8.664, 1.246, 23.053], [6.938, 2.927, 20.439], [5.167, 6.494, 23.064], [6.916, 3.905, 24.156], [8.669, 9.354, 20.498], [5.185, 9.362, 20.595], [7.072, 9.517, 14.707], [5.182, 0.35, 19.079], [3.415, 9.161, 24.159], [6.917, 5.381, 22.772], [1.666, 10.308, 24.581], [10.356, 2.896, 20.46], [5.164, 10.308, 24.582], [1.662, 7.866, 24.534], [8.666, 5.054, 24.588], [5.134, 5.643, 19.148], [3.411, 3.024, 20.505], [6.915, 9.16, 24.162], [1.636, 4.072, 20.673], [1.665, 6.496, 23.064], [6.916, 0.128, 22.768], [3.412, 7.906, 22.579], [8.636, 6.826, 20.928], [0.782, 6.759, 14.769], [2.482, 2.66, 13.978], [0.296, 3.683, 15.02], [3.145, 6.683, 16.143], [6.963, 1.684, 18.788], [4.899, 0.874, 17.02], [5.306, 5.751, 17.119], [7.083, 7.977, 16.551], [0.247, 1.147, 14.591], [1.217, 5.497, 17.07], [3.634, 10.117, 16.048], [8.686, 5.863, 17.17], [8.258, 10.441, 13.645], [0.466, 2.745, 12.4], [5.975, 3.272, 16.867], [0.325, 10.118, 16.059], [10.015, 5.452, 15.799], [1.846, 0.677, 16.96], [1.744, 3.045, 17.25], [3.311, 4.394, 18.795], [6.914, 4.36, 18.864], [4.725, 8.52, 16.292]]}, "structure_after_r2SCAN": {"cell_angstrom": [10.5, 10.5, 30.0], "elements": "O Si Si Si O O O Si O O O Si Si O Si O Si Si Si O Si O O Si O O O Si Si O O O O O Si O O Si O O Si O O O O Si O O Si O O O O Si O Si O O O Si Si O O Si O O O O O O O O O O O O O O O Hf O O O Hf O O O Hf O O Hf O Hf O O O O Hf O O O Hf O O Hf O O Hf Hf Hf O O O Hf O Hf O O O O O Hf Hf Hf Hf O O O Hf Hf O O Hf O O O Hf Hf Hf O Hf O O O O O O Ac O O O Ac O O Zr O Zr O Ac Zr Zr O Ac O O O", "tags": "0011110000011011100100011010011000111010011111001101010011111000110111101221211111121212122121112112222112212112212122121212211112221222112122211111111111111111111111", "positions_angstrom": [[3.377, 3.662, 6.089], [4.443, 4.417, 7.073], [7.266, 6.723, 9.179], [0.798, 2.735, 13.939], [9.807, 9.405, 14.362], [10.267, 7.726, 12.302], [4.053, 10.207, 8.538], [3.452, 9.07, 7.535], [10.32, 10.194, 5.903], [0.429, 7.787, 7.186], [9.6, 4.135, 7.4], [3.376, 9.5, 12.621], [4.843, 0.064, 9.925], [0.727, 4.237, 5.445], [3.685, 3.865, 14.269], [4.605, 1.663, 9.966], [1.133, 7.887, 11.458], [1.226, 7.245, 8.534], [0.24, 4.218, 8.519], [3.469, 5.332, 13.548], [5.361, 7.169, 7.017], [0.87, 9.965, 8.358], [9.397, 2.346, 5.412], [7.86, 9.563, 10.239], [0.756, 1.271, 10.219], [4.699, 8.564, 6.631], [7.443, 2.011, 13.208], [9.644, 3.925, 5.814], [10.428, 0.563, 9.033], [1.881, 9.239, 11.981], [9.057, 10.439, 9.594], [4.219, 6.012, 6.95], [7.773, 5.666, 8.045], [6.551, 6.678, 6.025], [0.971, 2.753, 10.828], [5.03, 3.925, 11.005], [10.432, 3.707, 10.004], [0.819, 9.331, 6.857], [5.17, 3.233, 14.043], [2.749, 7.837, 8.372], [1.814, 3.294, 6.292], [8.72, 7.012, 14.481], [3.593, 4.218, 15.833], [3.463, 10.499, 13.865], [4.952, 6.385, 11.673], [3.582, 6.562, 12.476], [6.019, 4.172, 6.68], [0.948, 5.666, 8.63], [5.979, 5.149, 11.429], [7.044, 5.703, 10.391], [9.992, 1.498, 7.779], [8.079, 8.023, 9.697], [1.41, 1.772, 5.882], [4.033, 3.162, 9.998], [2.364, 9.515, 6.407], [7.235, 5.285, 6.535], [3.74, 7.983, 13.266], [2.526, 3.192, 10.64], [0.674, 7.864, 9.925], [6.839, 3.408, 13.71], [9.983, 7.848, 13.889], [4.112, 3.984, 8.598], [5.928, 7.349, 8.545], [10.37, 1.303, 6.198], [6.855, 4.648, 12.672], [7.979, 9.698, 11.838], [1.483, 3.366, 7.89], [6.409, 10.163, 9.766], [4.29, 9.887, 11.312], [7.535, 3.882, 15.079], [2.208, 6.646, 11.633], [8.346, 4.826, 5.419], [8.816, 10.736, 16.767], [3.307, 5.872, 22.604], [10.306, 0.621, 22.6], [8.56, 1.97, 20.652], [6.806, 8.399, 22.413], [5.049, 4.537, 20.446], [3.209, 7.306, 18.706], [3.34, 8.657, 20.262], [6.835, 7.329, 18.84], [1.503, 1.974, 20.763], [1.596, 9.763, 20.568], [10.307, 4.398, 23.989], [3.335, 10.079, 18.676], [8.555, 3.104, 24.361], [8.546, 4.517, 20.572], [1.556, 1.734, 22.883], [1.824, 9.165, 15.964], [5.056, 8.356, 24.369], [3.307, 4.396, 23.986], [0.015, 9.972, 18.544], [5.058, 1.733, 22.883], [10.287, 4.679, 18.751], [1.583, 7.262, 20.76], [10.288, 7.25, 18.901], [3.305, 3.145, 22.4], [8.592, 0.678, 18.763], [3.189, 2.158, 18.831], [1.56, 5.544, 24.42], [3.306, 0.618, 22.597], [8.556, 6.99, 22.9], [1.556, 3.104, 24.354], [5.094, 1.994, 20.656], [1.467, 6.03, 19.13], [8.557, 10.801, 24.417], [10.307, 5.874, 22.608], [6.82, 8.707, 20.295], [10.306, 9.653, 23.996], [1.615, 0.688, 19.129], [5.017, 7.284, 20.7], [5.057, 3.103, 24.355], [10.299, 3.149, 22.402], [8.576, 5.972, 19.104], [5.057, 5.543, 24.419], [10.332, 8.667, 20.285], [10.298, 8.4, 22.414], [8.554, 8.358, 24.375], [-0.117, 2.022, 18.692], [6.805, 3.147, 22.401], [6.754, 10.01, 18.566], [8.556, 1.737, 22.886], [6.84, 3.363, 20.294], [5.059, 6.985, 22.897], [6.808, 4.396, 23.988], [8.606, 9.799, 20.281], [5.074, 9.797, 20.469], [6.868, 9.808, 14.567], [5.072, 0.751, 18.942], [3.307, 9.652, 23.992], [6.809, 5.872, 22.605], [1.558, 10.799, 24.414], [10.253, 3.32, 20.303], [5.056, 10.799, 24.415], [1.554, 8.357, 24.367], [8.558, 5.545, 24.421], [5.033, 6.058, 19.001], [3.312, 3.467, 20.334], [6.807, 9.651, 23.995], [1.533, 4.518, 20.523], [1.557, 6.986, 22.897], [6.808, 0.619, 22.6], [3.304, 8.397, 22.412], [8.542, 7.29, 20.767], [0.679, 7.036, 14.641], [2.457, 2.832, 14.002], [0.249, 3.969, 14.866], [3.057, 6.98, 15.95], [6.869, 2.083, 18.65], [4.792, 1.224, 16.895], [5.263, 6.155, 16.969], [6.927, 8.207, 16.42], [0.235, 1.384, 14.615], [1.104, 5.829, 16.923], [3.522, 10.436, 15.94], [8.589, 6.167, 17.03], [8.148, 10.637, 13.568], [0.47, 2.826, 12.359], [5.919, 3.596, 16.753], [0.214, 10.402, 16.116], [9.912, 5.723, 15.658], [1.762, 0.994, 16.903], [1.65, 3.387, 17.094], [3.226, 4.802, 18.645], [6.812, 4.766, 18.745], [4.593, 8.86, 16.216]]}, "run_times": ["melt and quench of 2 cells with the learned potential PET-MAD, 64 runs (166 atoms): 3,029 to 5,940 s each on 4 vCPUs (AMD EPYC, Intel Xeon).", "r²SCAN relaxation, 128 runs (166 atoms): 300 to 3,095 s each on 16 vCPUs (AMD EPYC, Intel Xeon).", "HSE06 single point, 4 runs (166 atoms): 790 to 1,558 s each on 16 vCPUs (AMD EPYC, Intel Xeon)."]}